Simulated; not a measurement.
{"formula": "AgTeF5", "space_group": "Pnma", "property": "one free layer's structure and bands, and the energy to peel it off the crystal", "method": {"name": "r²SCAN+rVV10, with HSE06 for the gap that is marked so", "program": "dft", "known_error": "In our tests its exfoliation energies lay within the wide scatter of measurements for three crystals and 35% under the one measurement for a fourth, the gaps of 11 monolayers were on average a fifth narrower than tunnelling spectra give on a substrate (which itself narrows them), and the ionisation energies of three dichalcogenides were within 0.15 eV of the usual values on a substrate, so that with the narrow gaps their affinities came out 0.4 to 0.6 eV too large, while wide-gap BN's ionisation energy was 1.5 eV too small. Those tests were all without HSE06."}, "notes": ["The layer's other figures leave out spin–orbit coupling.", "The shortest contact between the crystal's layers is F–F.", "The layer was relaxed with about 14 Å of vacuum between its images, keeping its symmetry, and wasn't tested for distortions or unstable vibrations. Its cell is converged to about 0.3% by its stress, with any steps made between relaxations in fixed cells.", "The space group and the ground state are the bulk crystal's, as are the sizes of the errors in the later notes, though their warnings about the method hold for the layer too.", "The remaining notes are on the crystal's structure and ground state.", "r²SCAN+rVV10 puts Cu's and Ag's filled d levels too high, so such a compound's gap is typically 1 to 2 eV too narrow, and can close.", "With spin–orbit coupling a gap in r²SCAN+rVV10 is usually too narrow, so it needn't be nearer the real one than the gap without."], "caution": "Some of these results are doubtful; see the notes after them.", "values": {"exfoliation_energy_meV_per_Å2": 25.7, "exfoliation_energy_meV_per_atom": 45, "layer_band_gap_eV": 3.88, "layer_gap_is_direct": true, "layer_valence_top_at": "Γ", "layer_conduction_bottom_at": "Γ", "layer_band_gap_hse06_eV": 5.41, "layer_band_gap_with_spin_orbit_eV": 3.74, "layer_ionisation_energy_eV": 6.99, "layer_electron_affinity_eV": 3.11, "layer_magnetic_order": "none", "layer_thickness_between_outermost_nuclei_Å": 6.36, "layer_strain_when_freed_percent": {"least": -0.9, "greatest": 0.2}, "layer_spacing_in_the_crystal_Å": 8.13, "shortest_contact_between_layers_Å": 2.84}, "structure": {"free_layer": {"layer_group_in_its_standard_setting": "p2_1/m11", "cell": {"a": 4.283, "b": 5.674, "gamma": 90.0}, "columns": ["element", "x", "y", "height_Å"], "atoms": [["Ag", 0.7729, 0.25, -1.017], ["Ag", 0.2271, 0.75, 1.017], ["Te", 0.1445, 0.75, -2.526], ["Te", 0.8555, 0.25, 2.526], ["F", 0.8547, 0.5115, -3.181], ["F", 0.8547, 0.9885, -3.181], ["F", 0.2976, 0.0009, -1.27], ["F", 0.2976, 0.4991, -1.27], ["F", 0.8426, 0.75, -1.119], ["F", 0.1574, 0.25, 1.119], ["F", 0.7024, 0.5009, 1.27], ["F", 0.7024, 0.9991, 1.27], ["F", 0.1453, 0.0115, 3.181], ["F", 0.1453, 0.4885, 3.181]], "relaxed_in": "r²SCAN+rVV10"}, "bulk_crystal": {"cell": {"a": 16.26, "b": 5.665, "c": 4.32}, "sites": [["Ag", "4c", 0.0608, 0.25, 0.2275], ["Te", "4c", 0.3445, 0.25, 0.3553], ["F", "4c", 0.4329, 0.25, 0.6485], ["F", "8d", 0.0794, 0.4974, 0.6989], ["F", "8d", 0.1933, 0.5111, 0.1561]], "relaxed_in": "r²SCAN+rVV10", "starting_structure": "a guess, made by putting other elements into another crystal's structure, and relaxing or resizing it with learned potentials"}}, "ground_state": {"method": "r²SCAN+rVV10", "program": "dft", "energy_above_hull_meV_per_atom": 0, "magnetic_order": "none"}, "notes_on_the_results": {"notes": ["Where the edges lie is less sure than the gap, since other valleys may come close.", "In HSE06, by the DFT code, at the same positions and without spin–orbit coupling, the layer's gap is 5.41 eV, direct or nearly so. The crystal's gap in HSE06 is 5.34 eV.", "In the DFT code's r²SCAN+rVV10, the layer's gap is 3.74 eV with spin–orbit coupling and 3.88 eV without.", "The remaining notes are on the crystal's structure and ground state.", "The ground state's band edges weren't searched for again with spin–orbit coupling, so its gap with that may be too wide."]}, "run_times": {"this_property": ["r²SCAN+rVV10 single point, 7 runs: from 10 s (14 atoms, 18 k-points, cell with vacuum) to 37 s (28 atoms, 48 k-points) on 4 vCPUs (AMD EPYC), summing to 2.5 min.", "r²SCAN+rVV10 single point, 4 runs (28 atoms, 48 k-points): 13 to 15 s each on 16 vCPUs (AMD EPYC), summing to 54 s.", "r²SCAN+rVV10 relaxation in a fixed cell, 4 runs (14 atoms, 24 k-points, cell with vacuum): from 12 s (8 steps) to 13 s (6 steps) on 16 vCPUs (AMD EPYC), summing to 49 s.", "r²SCAN+rVV10 single point with band energies, 2 runs (14 atoms, bands at 56 k-points, cell with vacuum): 11 s (24 k-points) and 11 s (20 k-points) on 16 vCPUs (AMD EPYC).", "r²SCAN+rVV10 single point with band energies, 2 runs (14 atoms, bands at 12 k-points, cell with vacuum): 13 s (20 k-points) and 16 s (24 k-points) on 4 vCPUs (AMD EPYC).", "HSE06 single point with band energies (14 atoms, 18 k-points, bands at 1 k-point, cell with vacuum): 18 s on 16 vCPUs (AMD EPYC).", "HSE06 single point (28 atoms, 18 k-points): 21 s on 16 vCPUs (AMD EPYC).", "r²SCAN+rVV10+SOC single point with band energies, 2 runs (14 atoms, 18 k-points, cell with vacuum): 14 s (with a search for the band edges over many further k-points) and 15 s (bands at 12 k-points) on 16 vCPUs (AMD EPYC).", "Together these used 63 vCPU-minutes."]}}